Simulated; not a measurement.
{"formula": "BaSiF6", "space_group": "R-3m", "property": "refractive index and optical absorption", "method": {"name": "r²SCAN by independent particles, moved to HSE06's gap, without excitons, local fields, phonons or spin–orbit coupling", "program": "dft", "known_error": "In our tests on 54 crystals with direct gaps over 1.2 eV, it missed the refractive index measured below the gap by 3% on average, while Abbe numbers were about a quarter too high, and absorption near the edge was often only half the measured."}, "notes": ["The onsets rest on HSE06's gap, which is too narrow in such halides, and leave out excitons, which lower a real edge and so take back part of that error. In our tests on five, that gap lay from 1.5 eV under the measured edge of absorption to 0.3 above it.", "The remaining notes are on the crystal's structure and ground state.", "A crystal with this formula and space group has been made, but this one began from another, predicted structure, and needn't have the same arrangement of atoms.", "The gap of a halide in r²SCAN is typically 25 to 35% too narrow, by our tests."], "values": {"refractive_index_at_long_wavelengths": 1.45, "electronic_permittivity": 2.11, "refractive_index_at_589_nm": 1.46, "refractive_index_at_589_nm_by_polarisation": {"across c": 1.46, "along c": 1.45}, "birefringence_at_long_wavelengths": 0.008, "birefringence_at_589_nm": 0.008, "abbe_number": 120, "onset_of_direct_absorption_at_1_per_μm_eV": 10.38, "onset_above_band_gap_eV": 0.54, "onset_of_direct_absorption_at_10_per_μm_eV": 10.73, "direct_absorption_at_589_nm_per_μm": 0, "efficiency_of_an_ideal_solar_cell_0.5_μm_thick_by_direct_absorption_percent": 0.0}, "structure": {"cell": {"a": 5.127, "c": 14.039}, "sites": [["Ba", "3a", 0, 0, 0], ["Si", "3b", 0, 0, 0.5], ["F", "18h", 0.1548, 0.8452, 0.4301]], "relaxed_in": "r²SCAN", "starting_structure": "a calculated one from the Alexandria database"}, "ground_state": {"method": "r²SCAN", "program": "dft", "energy_above_hull_meV_per_atom": 40, "magnetic_order": "none"}, "notes_on_the_results": {"notes": ["Every transition is moved up by 1.39 eV, which makes the least direct gap 10.07 eV, as in HSE06. The band gap in HSE06 is 9.85 eV, and without phonons nothing is absorbed between the two.", "The transition across r²SCAN's least direct gap, at Γ, is forbidden or nearly so: its Kane energy 2|p|²/m is under 0.01 eV. The first transition at that point whose mean Kane energy is 1 eV or more lies 0.42 eV higher.", "Direct absorption that is under 1 per μm, but can still matter in a thick piece, begins at the least direct gap of 10.07 eV.", "Some polarisation reaches 1 per μm at 10.37 eV, and at 10.46 eV all of them do, a spread of 0.10 eV. By axis, it is first reached at 10.37 eV across c and 10.46 eV along c.", "Up to 17 eV, the mean ε₂, smoothed by 0.1 eV, has peaks of 2.6 at 12.3 eV, 1.9 at 13.3 eV and 1.6 at 14.6 eV.", "The remaining notes are on the crystal's structure and ground state.", "The crystal lies 40 meV per atom above another structure of this formula, a measured one (COD 1530106) in space group R-3m too but with its atoms arranged differently."]}, "run_times": {"this_property": ["HSE06 single point with band energies (8 atoms, 4×4×4 k-mesh, bands at 2 k-points): 10 s on 16 vCPUs (AMD EPYC).", "r²SCAN single point with independent-particle optics (8 atoms, 196 k-points, 64 bands, k·p interpolation between the k-points): 20 s on 4 vCPUs (AMD EPYC).", "r²SCAN single point with independent-particle optics (8 atoms, 196 k-points, 1 k-point for the optics, 26 empty bands): 8 s on 4 vCPUs (AMD EPYC).", "Together these used 4.5 vCPU-minutes."]}}